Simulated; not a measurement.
{"formula": "Ce2PdGa10", "space_group": "I4/mmm", "property": "magnetic moments under pressure", "method": {"name": "r²SCAN, from cells of slightly less and more volume with the shape and atoms relaxed, at 0 K", "program": "dft", "known_error": "In our tests of r²SCAN on three strongly magnetic metals, the net moment's fall with pressure was within 12% of the measured one in two of them, but three times too small in YFe₂, and in 29 crystals whose d ln m/d ln V was 1 or more, another meta-GGA found no magnetic order in half, and typically differed by a factor of two in the rest."}, "notes": ["The remaining notes are on the crystal's structure and ground state.", "r²SCAN leaves the 4f electron of trivalent Ce at the Fermi level, which can make an insulator a metal. A partly filled 4f shell has several states in r²SCAN, and a calculation can end in one that is up to 0.1 eV per atom above the lowest.", "r²SCAN can give a metal moments that are too large, or that the real one lacks, and can choose the wrong order."], "caution": "Some of these results are doubtful; see the notes after them.", "structure": {"cell": {"a": 4.388, "c": 26.006}, "sites": [["Ce", "4e", 0, 0, 0.1443], ["Pd", "2a", 0, 0, 0], ["Ga", "4d", 0, 0.5, 0.25], ["Ga", "4e", 0, 0, 0.3024], ["Ga", "4e", 0, 0, 0.3953], ["Ga", "8g", 0, 0.5, 0.0513]], "relaxed_in": "r²SCAN", "starting_structure": "a calculated one from the Materials Project"}, "values": {"log_moment_slope_with_log_volume": 0.37, "hydrostatic_bulk_modulus_GPa": 79.7}, "ground_state": {"method": "r²SCAN", "program": "dft", "energy_above_hull_meV_per_atom": 0, "magnetic_order": "antiferromagnetic", "kind_of_order_is_decided_in_this_method": false}, "notes_on_the_results": {"notes": ["With 2% less and more volume (steps of 0.02 in ln V), and the shape and atoms relaxed, in the same magnetic order, the pressure changes by +1.67 and −1.51 GPa, which is a bulk modulus of 79.7 GPa. Each 1% of volume changes a by 0.35% and c by 0.30%.", "The integral of the spin density's size, which is 0.18 μB per atom, changes by −0.73% when squeezed and by +0.73% when stretched, so d ln m/d ln V is 0.37.", "Its elastic constants didn't settle whether the structure is mechanically stable, and these results are for it with its symmetry kept.", "The remaining notes are on the crystal's structure and ground state.", "The magnetic order is undecided, since the lowest states are too close to rank with confidence.", "A distortion to a lower symmetry strains the crystal by up to 0.7% and shifts atoms by up to 0.02 Å, which is averaged out in the structure that is given."]}, "run_times": {"this_property": ["r²SCAN relaxation in a fixed cell, 9 runs (26 atoms, 192 k-points, spin-polarised): from 17 min (3 steps) to 34 min (5 steps) on 16 vCPUs (AMD EPYC), summing to 3.8 h."]}}